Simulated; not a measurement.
{"formula": "Cu2O(SeO4)", "space_group": "C2/m", "property": "relaxed structure and formation energy", "method": {"name": "r²SCAN+U (U = 3 eV on Cu)", "program": "dft", "known_error": "On oxides, oxysalts and halides of mono- and divalent Cu in our tests, each left out of the fit of its elements' energies, it missed measured formation enthalpies by 0.02 eV per atom on average. Its competing phases and elements may have used one too. Put on one zero, their energies agreed within 0.13 meV per atom in nine of ten, but about one magnetic run in fifty ended in another state."}, "notes": ["A learned potential took the relaxation's first steps, and DFT finished it. No distortion of lower symmetry was looked for, except any that an order of spins or orbitals brings, so the crystal may be unstable against one.", "The hull is built from a list of measured and predicted phases of these elements, in the same method. Most of those were relaxed by a learned potential and then loosely by DFT, which in a few left the potential's cell as it was.", "The energies of the metals with a U, and of O₂, F₂ and Cl₂, each have a shift that is fitted to measured formation enthalpies.", "A label such as Cu1 counts that element's sites, in the structure's order.", "The formation energy is relative to Cu's fitted energy, trigonal Se and O₂'s fitted energy.", "Our list of phases has no other structure of this formula, so none was compared.", "Its gap is called direct or indirect in the zone of the magnetic cell, which is twice as large as the crystal's primitive cell and folds its bands.", "In our tests on ten oxides and oxychlorides of divalent Cu, the gap in r²SCAN with a U missed measured ones by 0.4 eV on average, and was from 1.0 too narrow to 0.4 too wide.", "r²SCAN+U can choose the wrong magnetic order, or give one to a crystal that really has none."], "caution": "Some of these results are doubtful; see the notes after them.", "values": {"formation_energy_eV_per_atom": -0.792, "energy_above_hull_meV_per_atom": 11, "band_gap_eV": 1.92, "gap_is_direct": true, "least_direct_gap_eV": 1.92, "density_g_per_cm3": 4.69, "volume_Å3_per_atom": 12.67, "magnetic_order": "antiferromagnetic", "kind_of_order_is_decided_in_this_method": true, "net_moment_μB_per_formula_unit": 0.0, "dimensions_of_bonding": 3, "is_polar": false, "nearest_neighbours_Å": {"Se–O": 1.63, "Cu–O": 1.91}, "neighbours": {"Cu1": "6 O (2 at 1.91, 2 at 2.05 and 2 at 2.45 Å) [CuO₆ octahedron, uneven bonds, angles 78 to 102°]", "Cu2": "5 O at 1.91 to 2.12 Å [CuO₅ trigonal bipyramid]", "Se": "4 O (1 at 1.63, 1 at 1.64 and 2 at 1.67 Å) [SeO₄ tetrahedron, angles 106 to 116°]", "O1": "4 Cu (3 at 1.91 and 1 at 2.01 Å)", "O2": "1 Se at 1.64 Å and 1 Cu at 1.93 Å (Se–O–Cu 146°)", "O3": "1 Se at 1.63 Å and 2 Cu at 2.45 Å", "O4": "1 Se at 1.67 Å and 2 Cu at 2.05 and 2.12 Å"}, "shortest_distances_of_other_pairs_Å": {"Cu–Cu": 2.84}, "lowest_mixture_of_other_formulas": [{"formula": "CuSeO4", "space_group": "Pnma", "share_of_atoms": 0.75, "formation_energy_eV_per_atom": -0.8, "structure_is_from": "the Materials Project"}, {"formula": "CuO", "space_group": "C2/c", "share_of_atoms": 0.25, "formation_energy_eV_per_atom": -0.813, "structure_is_from": "the Materials Project"}], "energy_above_that_mixture_meV_per_atom": 11}, "structure": {"cell": {"a": 9.475, "b": 6.396, "c": 7.856, "beta": 121.6}, "sites": [["Cu", "4e", 0.25, 0.25, 0], ["Cu", "4i", 0.0637, 0, 0.2088], ["Se", "4i", 0.3998, 0, 0.6835], ["O", "4i", 0.1527, 0, 0.0258], ["O", "4i", 0.286, 0, 0.4394], ["O", "4i", 0.2986, 0, 0.7992], ["O", "8j", 0.0213, 0.2895, 0.7471]], "relaxed_in": "r²SCAN+U (U = 3 eV on Cu)", "before_relaxation": {"source": "a calculated one from the Open Quantum Materials Database", "space_group": "C2/m", "cell": {"a": 9.308, "b": 6.327, "c": 7.632, "beta": 120.87}, "sites": [["Cu", "4e", 0.25, 0.25, 0], ["Cu", "4i", 0.068, 0, 0.2142], ["Se", "4i", 0.4089, 0, 0.6846], ["O", "4i", 0.1531, 0, 0.0251], ["O", "4i", 0.2902, 0, 0.4314], ["O", "4i", 0.3077, 0, 0.8103], ["O", "8j", 0.0329, 0.2808, 0.7441]]}}, "notes_on_the_results": {"notes": ["The relaxed crystal is itself among the listed phases, one built by analogy with a form of Cu₂SO₅.", "In rougher runs, whose k-points may differ, another magnetic order has nearly the lowest one's energy, and a gap in r²SCAN+U that is about 0.4 eV narrower.", "In its magnetic order, a distortion shifts atoms by up to 0.01 Å, which is averaged out in the structure that is given.", "Occupations of the d shells' natural orbitals, out of 1 for each spin, with U = 3 eV on Cu: Cu1, majority 1.00, 0.99 × 3, 0.98 and minority 1.00 × 2, 0.99 × 2, 0.32; Cu2, majority 1.00 × 3, 0.99 × 2 and minority 1.00 × 3, 0.99, 0.32.", "The electrons with a U may settle in several states, and this is the lowest that a search found in this cell."]}, "run_times": {"relaxation_and_ground_state": ["The learned potential PET-MAD, first guess at the structure, which DFT may not use (16 atoms): 11 s on 4 vCPUs (Intel Xeon).", "r²SCAN+U single point, 9 runs: from 10 s (16 atoms, 48 k-points, light settings) to 41 s (32 atoms, 18 k-points, spin-polarised, light settings) on 4 vCPUs (AMD EPYC), summing to 3.2 min.", "r²SCAN+U single point, 14 runs (spin-polarised): from 9 s (32 atoms, 24 k-points, light settings) to 52 s (32 atoms, 96 k-points) on 16 vCPUs, summing to 3.6 min.", "r²SCAN+U search for the lowest filling of the orbitals, 2 runs (spin-polarised, light settings): 40 s (32 atoms, 8 k-points) and 2.0 min (16 atoms, 16 k-points) on 4 vCPUs (AMD EPYC).", "r²SCAN+U relaxation, 3 runs (spin-polarised): from 14 s (16 atoms, 48 k-points, 6 steps) to 28 s (32 atoms, 24 k-points, 5 steps) on 16 vCPUs (AMD EPYC), summing to 57 s.", "r²SCAN+U single point with band energies, 2 runs (32 atoms, 96 k-points, spin-polarised): 67 s (bands at 21 k-points) and 1.7 min (bands at 71 k-points) on 16 vCPUs (AMD EPYC).", "Together these used 2.4 vCPU-hours."]}}